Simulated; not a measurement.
{"formula": "Li4Ge5O12", "space_group": "P-1", "property": "refractive index and optical absorption", "method": {"name": "r²SCAN by independent particles, moved to HSE06's gap, without excitons, local fields, phonons or spin–orbit coupling", "program": "dft", "known_error": "In our tests on 54 crystals with direct gaps over 1.2 eV, it missed the refractive index measured below the gap by 3% on average, while Abbe numbers were about a quarter too high, and absorption near the edge was often only half the measured."}, "notes": ["The remaining notes are on the crystal's structure and ground state.", "The gap in r²SCAN is typically 20 to 30% too narrow, by our tests."], "values": {"refractive_index_at_long_wavelengths": 1.78, "electronic_permittivity": 3.16, "refractive_index_at_589_nm": 1.8, "refractive_index_at_589_nm_by_polarisation": {"at 21° from a": 1.77, "perpendicular to the ac plane": 1.8, "at 33° from c": 1.82}, "birefringence_at_long_wavelengths": 0.044, "birefringence_at_589_nm": 0.046, "abbe_number": 55, "onset_of_direct_absorption_at_1_per_μm_eV": 5.3, "onset_above_band_gap_eV": 0.22, "onset_of_direct_absorption_at_10_per_μm_eV": 6.33, "direct_absorption_at_589_nm_per_μm": 0, "efficiency_of_an_ideal_solar_cell_0.5_μm_thick_by_direct_absorption_percent": 0.0}, "structure": {"cell": {"a": 5.116, "b": 9.142, "c": 9.587, "alpha": 73.07, "beta": 78.02, "gamma": 78.98}, "sites": [["Li", "2i", 0.1356, 0.4078, 0.4064], ["Li", "2i", 0.2729, 0.9061, 0.0231], ["Li", "2i", 0.3138, 0.7673, 0.5568], ["Li", "2i", 0.3471, 0.5767, 0.113], ["Ge", "2i", 0.118, 0.5943, 0.8513], ["Ge", "2i", 0.1891, 0.254, 0.9353], ["Ge", "2i", 0.188, 0.0996, 0.6814], ["Ge", "2i", 0.2645, 0.097, 0.2691], ["Ge", "2i", 0.4096, 0.4203, 0.6453], ["O", "2i", 0.0498, 0.2602, 0.3022], ["O", "2i", 0.0523, 0.4309, 0.7757], ["O", "2i", 0.0992, 0.9344, 0.3732], ["O", "2i", 0.1025, 0.1005, 0.8665], ["O", "2i", 0.1491, 0.7326, 0.9507], ["O", "2i", 0.2327, 0.4224, 0.0136], ["O", "2i", 0.2663, 0.5676, 0.4841], ["O", "2i", 0.3182, 0.2636, 0.5684], ["O", "2i", 0.3468, 0.0995, 0.0829], ["O", "2i", 0.4325, 0.9361, 0.6594], ["O", "2i", 0.4449, 0.5797, 0.7302], ["O", "2i", 0.4866, 0.7293, 0.1886]], "relaxed_in": "r²SCAN", "starting_structure": "a measured one from the Crystallography Open Database"}, "ground_state": {"method": "r²SCAN", "program": "dft", "energy_above_hull_meV_per_atom": 1, "magnetic_order": "none"}, "notes_on_the_results": {"notes": ["Every transition is moved up by 1.17 eV, which makes the least direct gap 5.11 eV, as in HSE06. The band gap in HSE06 is 5.08 eV, and without phonons nothing is absorbed between the two.", "The transition across r²SCAN's least direct gap, at Γ, is weak: its Kane energy 2|p|²/m is 0.32 eV, as a mean over polarisations. That is summed over the 2 transitions within about 0.03 eV of the lowest. The first transition at that point whose mean Kane energy is 1 eV or more lies 0.55 eV higher.", "Some polarisation reaches 1 per μm at 5.21 eV, and at 5.56 eV all of them do, a spread of 0.34 eV. The first polarisation lies at 10° from b and the last at 49° from c, 78° apart.", "Up to 12 eV, the mean ε₂, smoothed by 0.1 eV, has a peak of 4.3 at 11.4 eV.", "The onsets share the error of HSE06's gap. In our tests on crystals other than halides to which it gave 4 to 6 eV, HSE06 missed 14 measured band gaps by 0.4 eV on average, nearly always too narrow, and 28 edges of absorption by as much, either way."]}, "run_times": {"this_property": ["HSE06 single point with band energies (42 atoms, 12 k-points, bands at 5 k-points): 32 s on 16 vCPUs (AMD EPYC).", "r²SCAN single point with independent-particle optics (42 atoms, 48 k-points, 256 bands, k·p interpolation between the k-points): 48 s on 16 vCPUs (AMD EPYC).", "r²SCAN single point with independent-particle optics (42 atoms, 48 k-points, 1 k-point for the optics, 64 empty bands): 17 s on 16 vCPUs (AMD EPYC).", "Together these used 26 vCPU-minutes."]}}